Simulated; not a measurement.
{"formula": "TlCoMnSe3", "space_group": "P2_1/m", "property": "magnetic ground state among collinear orders", "method": {"name": "r²SCAN", "program": "dft", "known_error": "On metals of V to Ni other than oxides and halides in our tests, it told rightly whether a magnet has a net moment or is an antiferromagnet in 82 of 96, made strong magnets' net moments 14% too large on average, and gave moments to 13 of 22 that have no magnetic order. Its competing phases and elements may have used any of our builds. Put on one zero, their energies agreed within 0.13 meV per atom in nine of ten, but about one magnetic run in fifty ended in another state."}, "notes": ["The moments are spins alone, and a site's is that within a sphere whose radius is about 0.4 of its atom's shortest bond.", "A label such as Se1 counts that element's sites, in the structure's order.", "The values with spin–orbit coupling rest on a further run, with no atom moved and the spins started along c. All the others leave it out.", "Plain r²SCAN's moments in the antiferromagnetic metals that we tested were about right where the measured ones are large, but 1 to 2 μB too high where those are about 2 μB or less. Plain r²SCAN also gives moments, small or large, to many metals that have no magnetic order."], "caution": "Some of these results are doubtful; see the notes after them.", "values": {"magnetic_order": "antiferromagnetic", "kind_of_order_is_decided_in_this_method": true, "net_moment_μB_per_formula_unit": 0.0, "site_moments_μB": {"Co": [2.18, -2.18], "Mn": [3.82, -3.82], "Se1": [0.12, -0.12], "Se3": [0.12, -0.12]}, "with_spin_orbit": {"sizes_of_spin_moments_μB": {"Co": 2.18, "Mn": 3.82}}, "without_it_on_the_same_k_points": {"sizes_of_spin_moments_μB": {"Co": 2.18, "Mn": 3.82}}, "list_of_orders": [{"order": "the ground state's order (spins opposed in all of the Co–Co pairs at 2.88 Å, all of the Co–Mn pairs at 3.46 Å, all of the Mn–Mn pairs at 3.63 Å, none of the Co–Mn pairs at 5.10 Å and all of the Mn–Mn pairs at 6.95 Å)", "energy_meV_per_magnetic_atom": -125}, {"order": "spins opposed in all of the Co–Co pairs at 2.88 Å, all of the Co–Mn pairs at 3.46 Å, none of the Mn–Mn pairs at 3.63 Å, none of the Co–Mn pairs at 5.10 Å and none of the Mn–Mn pairs at 6.95 Å", "energy_meV_per_magnetic_atom": -124}, {"order": "spins opposed in all of the Co–Co pairs at 2.88 Å, all of the Co–Mn pairs at 3.46 Å, all of the Mn–Mn pairs at 3.63 Å, none of the Co–Mn pairs at 5.10 Å and none of the Mn–Mn pairs at 6.95 Å", "energy_meV_per_magnetic_atom": -120}, {"order": "Co opposed to Mn (spins opposed in none of the Co–Co pairs at 2.88 Å, all of the Co–Mn pairs at 3.46 Å, none of the Mn–Mn pairs at 3.63 Å, all of the Co–Mn pairs at 5.10 Å and none of the Mn–Mn pairs at 6.95 Å)", "energy_meV_per_magnetic_atom": -63}, {"order": "parallel spins", "energy_meV_per_magnetic_atom": 0}]}, "structure": {"cell": {"a": 7.54, "b": 3.699, "c": 11.284, "beta": 106.19}, "sites": [["Tl", "2e", -0.0141, 0.25, 0.1985], ["Co", "2e", 0.493, 0.25, 0.9013], ["Mn", "2e", 0.5201, 0.25, 0.3748], ["Se", "2e", 0.3054, 0.25, 0.6929], ["Se", "2e", 0.2984, 0.25, 0.0377], ["Se", "2e", 0.6992, 0.25, 0.6107]], "relaxed_in": "r²SCAN", "starting_structure": "a calculated one from the Alexandria database"}, "ground_state": {"method": "r²SCAN", "program": "dft", "energy_above_hull_meV_per_atom": 46}, "notes_on_the_results": {"notes": ["By their coarse meshes of k-points, the list's energies can be several meV off.", "The crystal's relaxation moved far from the starting structure.", "Spins are opposed in all of the Co–Co pairs at 2.88 Å and in all of the Mn–Mn pairs at 3.46 Å. The spins form alternating (1 0 −2) layers, 2.3 to 2.7 Å apart.", "This is the lowest state found from 41 collinear starts. The list's distances and energies, per Co or Mn atom, are from rougher runs with fewer k-points, on one structure from earlier in the search, far from the final one. With the two compared states relaxed and with the full k-points, this state lies 120 meV per Co or Mn atom below parallel spins. The list leaves out further states, from −107 up.", "The ground state's bands, in r²SCAN, touch or overlap only slightly, and that functional can close a real gap."]}}